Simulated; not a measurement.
{"property": "migration barrier of a dopant or an impurity", "host": "Al2O3", "host_structure": "corundum", "guest": "Ge", "defect": "interstitial Ge", "charge": 4, "unpaired_electrons": 0, "choice_of_charge": "A rough first look in r²SCAN tried the charges +4, +2 and 0. This one was taken as the lowest of those over part of the gap. It needn't be the stable one at a given Fermi level.", "definition": "The highest point of the lowest path that was found on which the guest can travel without end in at least one direction, counted from the defect's lowest form (a form is a relaxed local minimum), at a fixed charge and spin. As for diffusion in equilibrium, the path needn't pass through that form, though a guest that starts there has to get out of it first. The guest may take a host atom's site while that atom stays beside it (within 3.3 Å for the lowest form, unless the path has a lower one, and about 4.7 Å on the way, or 0.3 Å more in the larger cell). It leaves out the energy to form the defect, and any trapping at others.", "method": "Plane-wave PAW DFT in our DFT code, on the host's r²SCAN lattice, with the supercell fixed and all atoms free. Forms were relaxed from many starts and joined by climbing-image elastic bands, in r²SCAN at 420 eV, in 80 sites with one mean-value k-point. The search then went on from its low forms and hops in 270 sites with the Γ point. In all it took 202 relaxations and 159 bands in r²SCAN. r²SCAN's barrier is from single points on the deciding structures, at 520 eV with one mean-value k-point. HSE06's adds to each of those the change from r²SCAN to HSE06 in the 80-site cell, where both relaxed the forms and the bands. HSE06 had no search of its own. The barrier has no spin polarisation. Single points at 420 eV, with the searches' k-points, then tested the lowest form and the highest saddle against r²SCAN's triplet and, if that lay under 2.5 eV above, against a start with opposite spins. Warnings about magnetism can come from those. A charged cell has a uniform background, and no correction, which would nearly cancel in a barrier. There is no zero-point, thermal, spin–orbit or added dispersion term.", "known_errors": "Against measured barriers of interstitials, r²SCAN missed 13 in covalent semiconductors, mostly silicon, by 0.11 eV on average (at worst 0.75 too low); 5 of H, Li and He in TiO₂, SnO₂ and In₂O₃ by 0.42 eV on average (at worst 1.15 too low); and 10 loosely measured ones, most in nitrides, by 0.43 eV on average (at worst 1.15 too low). HSE06 did about as well. None was of a halogen or in HfO₂, ZrO₂ or Al₂O₃, and a measured barrier can include trapping or be along a harder direction. The search can miss a lower form or path. A second one, with other random starts and twice the effort, moved 3 of 97 barriers by over 0.1 eV. VASP, on the same structures, came within 0.02 eV of 18 r²SCAN barriers of closed-shell defects in hosts with a gap, on average, and 0.11 at worst.", "migration_barrier_eV": {"r2SCAN": 3.48, "HSE06": 3.41}, "r2SCAN_barrier_is_for_travel": "in all three dimensions", "directions": {"about": "These are r²SCAN's as relaxed, and those by extent count from form A. Directions and planes are in the conventional cell, and stand for their equivalents, which together may span more dimensions than one path does. All but the lowest had a lighter search, and so are upper bounds.", "r2SCAN_barriers_by_extent_of_travel_eV": {"in all three dimensions": 3.48}, "if_it_never_rests_on_a_host_site": {"r2SCAN_barrier_eV": 5.32, "from_a_form_whose_r2SCAN_energy_is_eV": 0.22, "which_is": "Ge 0.7 Å from a site of Al, with a displaced Al atom 2.5 Å from it. Nearest to the guest are 3 O at 1.74 Å and 3 O at 2.15 to 2.16 Å."}}, "path": {"about": "Structures and energies here are r²SCAN's as relaxed, before the final single points, and energies count from form A. A letter stands for all of a form's copies by symmetry, and a hop may be taken either way. Up to five of the lowest forms are listed, with those on the path. Other atoms than those named may lie well off their sites.", "forms": {"A": {"r2SCAN_energy_eV": 0.0, "is": "Ge on a site of Al, with a displaced Al atom 2.9 Å from it. Nearest to the guest are 6 O at 1.79 to 2.12 Å."}, "B": {"r2SCAN_energy_eV": 0.22, "is": "Ge 0.7 Å from a site of Al, with a displaced Al atom 2.5 Å from it. Nearest to the guest are 3 O at 1.74 Å and 3 O at 2.15 to 2.16 Å."}, "C": {"r2SCAN_energy_eV": 0.53, "is": "Ge 0.4 Å from a site of Al, with a displaced Al atom 2.4 Å from it. Nearest to the guest are 6 O at 1.80 to 1.96 Å."}, "D": {"r2SCAN_energy_eV": 1.01, "is": "Ge between the sites. Nearest to the guest are 6 O at 1.86 Å."}, "E": {"r2SCAN_energy_eV": 1.22, "is": "Ge on a site of Al, with a displaced Al atom 2.9 Å from it. Nearest to the guest are 6 O at 1.76 to 2.19 Å."}, "F": {"r2SCAN_energy_eV": 1.81, "is": "Ge 0.4 Å from a site of Al, with a displaced Al atom 2.4 Å from it. Nearest to the guest are 6 O at 1.79 to 2.04 Å."}, "G": {"r2SCAN_energy_eV": 3.19, "is": "Ge between the sites, with a displaced Al atom 2.8 Å from it. Nearest to the guest are 4 O at 1.67 to 1.80 Å."}}, "hops": [{"hop": 1, "between": ["B", "C"], "largest_moves": "Al by 1.2 Å", "r2SCAN_energies_along_it_eV": [0.22, 0.54, 0.8, 0.7, 0.53]}, {"hop": 2, "between": ["C", "F"], "largest_moves": "Al by 1.5 Å", "r2SCAN_energies_along_it_eV": [0.53, 0.9, 1.69, 2.18, 1.81]}, {"hop": 3, "between": ["G", "F"], "largest_moves": "Ge by 1.2 Å", "r2SCAN_energies_along_it_eV": [3.19, 3.48, 2.88, 2.06, 1.81], "is_the_highest": true}, {"hop": 4, "between": ["G", "F"], "largest_moves": "Ge by 1.6 Å", "r2SCAN_energies_along_it_eV": [3.19, 3.43, 3.11, 2.17, 1.81]}], "a_sequence_of_hops_that_repeats": [1, 2, 3, 4, 2, 2, 3, 4, 2, 1], "at_the_highest_saddle": "Nearest to the guest are 3 O at 1.70 to 1.74 Å.", "r2SCAN_top_of_the_lowest_path_found_that_passes_through_A_as_relaxed_eV": 3.67}, "r2SCAN_as_relaxed_by_sites_in_the_supercell_eV": {"80": 3.6, "270": 3.48, "80, for the larger cell's form and saddle": 3.6}, "structures": {"about": "The cells are the host's r²SCAN ones. The atoms are those within 4.5 Å of the guest, in Å from it, as r²SCAN relaxed them. The saddle needn't lie beside the lowest form.", "space_group": "R-3c (167)", "conventional_cell_ang": [[4.759, 0.0, 0.0], [-2.379, 4.121, 0.0], [0.0, 0.0, 12.995]], "supercell_ang": [[-7.138, -12.364, 0.0], [-7.138, 12.364, 0.0], [0.0, -8.242, -12.995]], "lowest_form": ["Ge 0.00 0.00 0.00", "O -0.82 -1.35 0.84", "O -0.63 1.52 0.81", "O -1.34 0.04 -1.33", "O 1.72 0.08 0.81", "O 0.82 -1.18 -1.31", "O 0.94 1.38 -1.30", "Al 0.06 0.00 -2.76", "Al -2.37 -1.38 -0.50", "Al 2.48 1.43 -0.25", "Al 2.49 -1.44 -0.49", "Al 0.03 2.88 -0.52", "O -3.00 -0.08 0.82", "O 1.74 -2.55 0.84", "Al -2.34 1.41 1.70", "Al 0.10 -2.75 1.72", "O 1.67 2.71 0.82", "O -1.56 0.15 2.98", "O 0.83 -1.42 2.98", "Al -2.32 -1.34 2.19", "O -1.56 -2.81 -1.32", "O 3.25 0.12 -1.31", "Al -2.32 1.44 -2.20", "Al 0.07 -2.75 -2.19", "O 0.98 1.44 3.07", "Al 2.48 1.43 2.08", "O -1.57 2.89 -1.33", "Al 0.04 2.81 2.23", "Al 2.50 -1.40 2.23", "O -0.81 1.42 -3.48", "Al 2.49 1.41 -2.57", "O -0.66 -1.47 -3.50", "Al 0.07 0.03 3.88", "O 1.70 0.14 -3.57", "O -3.01 -2.60 0.84", "O -0.60 4.01 0.84", "O 3.89 -1.31 0.83", "O -1.36 -2.70 2.99", "O 3.97 1.44 0.83", "O -1.58 2.67 3.00", "O -0.64 -4.19 0.84", "O -3.21 2.78 0.84", "O -3.94 1.30 -1.32", "O -3.96 -1.22 -1.34", "O 1.01 -4.07 -1.31", "O 3.20 2.75 -1.31", "O 3.17 0.11 3.08", "O 3.21 -2.83 -1.34", "O 1.04 4.16 -1.32"], "highest_saddle": ["Ge 0.00 0.00 0.00", "O 0.43 -0.51 -1.56", "O -1.22 -0.53 1.05", "O 1.19 0.87 0.93", "O 1.09 -1.69 0.76", "O -1.88 0.86 -1.30", "O -1.08 2.03 1.00", "Al -0.39 0.95 -2.34", "O 0.53 2.21 -1.40", "Al -0.50 0.97 2.43", "Al -0.43 -2.05 1.69", "Al 2.14 -0.52 1.79", "O -1.84 -1.87 -1.42", "Al 2.04 2.27 -0.04", "O 0.42 -0.57 3.00", "Al 2.16 -0.56 -2.25", "O 2.72 0.95 -1.34", "Al -0.38 -2.03 -2.57", "Al -2.65 2.18 0.05", "Al -2.93 -0.54 1.75", "O 0.41 -3.23 -1.45", "Al -2.81 -0.58 -2.16", "O -1.17 -0.41 -3.47", "O 2.91 -1.90 -1.31", "O -1.31 -3.36 0.91", "O 1.16 0.83 -3.50", "O 3.67 -0.42 0.85", "O -2.11 0.70 3.12", "Al 1.92 -3.28 -0.55", "O -3.65 0.84 0.85", "O 0.38 2.35 3.08", "O 1.27 3.68 0.83", "O -1.90 -1.88 2.96", "Al -0.37 3.60 1.70", "Al 2.06 2.29 -2.68", "O -3.47 -2.03 0.87", "O 1.29 -1.75 -3.51", "O 2.73 0.71 3.05", "O -1.99 3.43 -1.31", "Al -2.65 -3.21 -0.51", "O -1.10 2.21 -3.46", "Al -0.36 3.70 -2.14", "O 3.65 2.10 0.85", "O 0.36 -3.21 2.90", "O 2.70 -1.80 3.02", "Al -2.84 2.26 -2.65"]}, "warnings_in_any_run_including_those_set_aside": {"cutoff_below_recommended": "The cutoff of 420 eV is below the recommended 500 eV.", "neb_end_point": "The last end point is at least 1.276 eV higher than another geometry on the same side of the energy maximum, so the barrier from this end point is underestimated."}, "run_times": ["a first look at one charge, with several r²SCAN relaxations side by side, in our DFT code (81 atoms): 70 s on 16 vCPUs (AMD EPYC).", "a stretch of the search, which is many r²SCAN relaxations and elastic bands, in our DFT code, 2 runs (81 to 271 atoms): 2,222 to 5,801 s each on 16 vCPUs (AMD EPYC).", "r²SCAN single point, in our DFT code, 2 runs (81 atoms): 14 to 15 s each on 16 vCPUs (AMD EPYC).", "r²SCAN single point, at the higher cutoff and on the finer mesh, in our DFT code, 3 runs (271 atoms): 47 to 54 s each on 16 vCPUs (AMD EPYC).", "relaxations in r²SCAN and then in HSE06, in our DFT code (81 atoms): 44 s on 16 vCPUs (AMD EPYC).", "elastic bands in r²SCAN and then in HSE06, with their ends' relaxations, in our DFT code, 2 runs (81 atoms): 149 to 162 s each on 16 vCPUs (AMD EPYC).", "HSE06 single point, in our DFT code (81 atoms): 26 s on 16 vCPUs (AMD EPYC).", "r²SCAN single points that test a closed shell against spin-polarised states, in our DFT code, 3 runs (81 to 271 atoms): 39 to 102 s each on 16 vCPUs (AMD EPYC)."]}